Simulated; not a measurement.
{"material": "amorphous Nb₇₁La₂₉ oxide", "nominal_atomic_percent": {"La": 9.03, "Nb": 22.12, "O": 68.85}, "how_its_cells_were_made": "The learned potential PET-MAD-S 1.6 cooled 6 melts of about 100 atoms (starting temperature 3600 to 4000 K) at 79 to 89 K/ps, with its pressure corrected to DFT's, to 45% of their starting temperature, and then to 300 K in a few ps. VASP, in r²SCAN+rVV10 without spin, then relaxed each glass's atoms and volume at 0 K. Springs kept the hot anions from pairing. So fast a quench leaves more disorder than a real glass has, and the composition may really crystallise or unmix.", "cell": "Number 5 of 6. One cell's values scatter about the glass's.", "atoms_in_the_cell": {"La": 9, "Nb": 23, "O": 71}, "structure": {"method": "A learned potential's quench, last relaxed in r²SCAN+rVV10 by our DFT code.", "cubic_cell_side_angstrom": 11.24, "positions_angstrom": {"La": [[0.3, 3.01, 11.0], [4.26, 0.37, 5.53], [2.61, 8.79, 9.17], [9.68, 4.11, 6.82], [4.42, 7.71, 5.48], [7.82, 6.68, 1.89], [8.19, 8.12, 6.72], [6.61, 3.05, 3.76], [6.27, 0.27, 0.9]], "Nb": [[3.3, 8.94, 2.35], [2.28, 5.75, 2.87], [5.11, 3.8, 0.21], [3.11, 2.68, 2.51], [0.45, 0.54, 7.75], [0.1, 7.81, 0.67], [5.72, 10.63, 8.43], [0.74, 1.56, 4.9], [8.86, 1.1, 9.37], [8.47, 8.97, 10.12], [4.91, 4.3, 6.26], [8.16, 3.3, 1.0], [0.34, 10.98, 1.81], [6.31, 6.09, 8.68], [7.34, 10.18, 3.97], [2.16, 4.95, 7.92], [5.22, 8.18, 11.15], [0.73, 9.03, 6.15], [8.47, 0.93, 6.32], [10.46, 7.28, 4.2], [9.4, 6.02, 9.85], [10.53, 4.47, 3.01], [3.24, 2.02, 8.89]], "O": [[6.43, 4.34, 1.57], [4.68, 9.73, 7.15], [3.52, 5.65, 6.53], [8.4, 2.22, 7.91], [1.1, 6.07, 4.17], [10.67, 9.35, 1.81], [0.14, 3.26, 4.26], [0.58, 10.88, 5.72], [6.14, 4.4, 7.65], [10.16, 4.51, 9.15], [4.95, 7.45, 9.4], [3.38, 8.32, 0.21], [8.31, 2.5, 5.3], [0.8, 8.9, 10.71], [3.68, 7.12, 3.18], [4.74, 10.18, 9.93], [3.56, 3.43, 7.57], [6.87, 9.27, 11.16], [5.29, 4.95, 10.06], [6.79, 0.24, 6.68], [6.13, 0.36, 3.91], [2.35, 8.34, 6.58], [7.26, 9.34, 8.5], [11.19, 0.69, 3.42], [2.54, 1.58, 4.12], [9.1, 2.36, 10.75], [10.53, 7.75, 6.24], [11.11, 6.28, 10.78], [2.0, 0.62, 9.11], [4.91, 9.59, 1.68], [3.54, 4.27, 1.22], [6.62, 2.6, 11.14], [5.01, 2.61, 5.42], [6.09, 7.08, 7.12], [1.63, 7.46, 1.81], [8.84, 10.73, 5.03], [6.46, 8.83, 4.92], [0.92, 4.71, 1.89], [5.8, 5.15, 4.89], [9.27, 10.59, 10.31], [8.67, 5.06, 0.13], [7.04, 0.53, 9.58], [4.6, 1.0, 7.97], [1.84, 2.03, 1.43], [9.55, 11.18, 7.7], [4.79, 2.03, 2.08], [3.11, 4.25, 3.73], [5.67, 6.92, 1.12], [7.68, 9.96, 2.23], [8.27, 5.87, 8.0], [10.64, 1.78, 6.34], [9.89, 5.48, 4.76], [10.31, 6.47, 2.41], [8.52, 4.48, 2.79], [8.78, 8.01, 4.06], [0.57, 8.65, 4.26], [10.86, 1.63, 9.03], [7.4, 6.86, 10.07], [0.65, 9.85, 8.0], [0.69, 4.75, 6.92], [11.15, 0.66, 0.37], [10.14, 3.15, 1.69], [1.88, 1.43, 6.7], [9.54, 7.9, 8.93], [4.12, 2.28, 10.49], [1.91, 3.54, 9.31], [2.12, 10.36, 1.83], [3.57, 9.62, 4.08], [9.24, 7.82, 0.28], [2.12, 6.5, 8.85], [7.79, 1.82, 2.09]]}}, "density": {"method": "The volume that VASP's r²SCAN+rVV10 gave after the learned potential's quench.", "known_error": "It was 4% from the measured density (root mean square) in 45 oxide glasses and dense films.", "g_per_cm3": 5.29}, "thermal_conductivity": {"method": "Calculated by the harmonic theory of Allen and Feldman, in r²SCAN+rVV10 without spin, by our plane-wave PAW DFT code. That relaxed the cell's atoms again at its volume, to 0.003 eV/Å, and found its force constants by perturbation theory, at 500 eV and Γ. They were interpolated to 4×4×4 wavevectors, with the long-ranged forces of the Born charges. A mode's diffusivity sums its couplings to the others by the heat flux, and we gave that sum's delta function a Gaussian's standard deviation of 1 meV, which is four spacings of the lower half of the modes. The modes have Bose–Einstein statistics, and the structure is frozen at every temperature. Anharmonicity, the long free paths of sound waves, any electrons' heat and a film's interfaces are left out.", "known_error": "It usually reads low, and it failed its check on films. For about 55 bulk oxide glasses at room temperature, it gave a median 0.8 of the measured value, and 0.65 to 1.1 for eight in ten. About a quarter of those were measured as diffusivities, which we multiplied by our own heat capacities. For 19 oxide and nitride films the median was 0.8 too, but that range was 0.5 to 1.6, and it predicted the changes between one laboratory's films no better than assuming none. In–Zn and In–Ga–Zn oxides read 0.45 to 0.75, and no oxide of Hf or Zr could be checked. Other temperatures are nearly unchecked, and the cold values can be much lower still, as Si₃N₄'s was at 100 K.", "at_300_k_w_per_m_k": 0.741, "along_x_y_and_z_at_300_k_w_per_m_k": [0.767, 0.745, 0.712], "by_temperature_w_per_m_k": {"100 K": 0.392, "150 K": 0.526, "200 K": 0.622, "250 K": 0.691, "300 K": 0.741, "400 K": 0.805, "500 K": 0.842, "600 K": 0.865}}, "dielectric_response": {"method": "Perturbation theory in r²SCAN+rVV10 by our DFT code, on a shifted 2×2×2 mesh, with the ions' part from the harmonic modes at Γ. One soft mode can dominate that part in a cell.", "known_error": "These weren't themselves checked against measurements. In 356 oxide cells both constants were a median 2% above those of a method in VASP, whose static constant erred by about 25% against measured oxides. That one was 1.6 to 1.8 times too high for five of nine films with much La or Zr, and only 0.4 to 0.6 of the four highest measured constants, those of Nb₂O₅, SrTa₂O₆, LaLuO₃ and a bismuth borate.", "electronic_dielectric_constant": 4.62, "static_dielectric_constant": 25.6, "mean_born_charges_e": {"La": 4.62, "Nb": 5.81, "O": -2.47}}, "run_times": ["r²SCAN+rVV10 relaxation, perturbation theory with a field and Allen–Feldman sums in our DFT code (103 atoms): 594 s on 16 vCPUs (AMD EPYC)."]}